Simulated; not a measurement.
{"formula": "Ba3P6O6N8", "space_group": "P-3", "property": "doping limits", "method": {"name": "r²SCAN supercells of the charged native defects, at one k-point, corrected for their size, and set against HSE06's band edges", "program": "VASP 6.6.1, with our DFT code for the band edges and the permittivity, and pydefect 0.10.1 for the correction", "known_error": "Where two crystals' limits differed by 0.75 eV or more, the one with the lower value had reached the higher measured carrier density in 26 of 26 p-type pairs, mostly against three oxides, and 36 of 47 n-type ones, and in wide gaps the limits can be too hopeful by 0.7 eV or more."}, "notes": ["A limit is the Fermi level at which the first of these native defects costs nothing, and says nothing of whether a dopant dissolves or is shallow.", "The remaining notes are on the crystal's structure and ground state.", "The gap in r²SCAN is typically 20 to 30% too narrow, by our tests."], "caution": "Some of these results are doubtful; see the notes after them.", "values": {"host_band_gap_eV": 6.03, "p_type_limit_above_valence_band_eV": 1.45, "n_type_limit_below_conduction_band_eV": 2.31, "growth_for_these_limits": "the one that needs the least gas"}, "structure": {"cell": {"a": 7.419, "c": 6.333}, "sites": [["Ba", "1a", 0, 0, 0], ["Ba", "2d", "1/3", "2/3", 0.1146], ["P", "6g", 0.1763, 0.4002, 0.6027], ["O", "6g", 0.0772, 0.3679, 0.8211], ["N", "2d", "1/3", "2/3", 0.5724], ["N", "6g", 0.0229, 0.3283, 0.4019]], "relaxed_in": "r²SCAN", "starting_structure": "a measured one from the Crystallography Open Database"}, "ground_state": {"method": "r²SCAN", "program": "our DFT code", "energy_above_hull_meV_per_atom": 0, "magnetic_order": "none"}, "notes_on_the_results": {"notes": ["The limits are from vacancies of Ba, P, O and N; interstitial Ba, P, O and N; the antisites O on N, O on Ba, O on P, N on Ba, Ba on O, Ba on N, P on O and N on O. Net charges are in brackets, with any spin. With its electrons paired, each is taken at its usual charges, or, if it has none, at growing charges of both signs, up to one that is too great for it, and beyond 4 only as far as its ions' full charges lead. Unpaired electrons are tried where one of those states has a level for them. A listed state needn't be the defect's stable one anywhere in the gap, and at a high charge may include carriers that the host traps beside it. The supercell has 69 atoms, and its images lie 9.8 Å apart. There, at one mean-value k-point, away from Γ, VASP relaxed 160 defect structures with PBEsol, and then, with r²SCAN, each defect's best at each charge that it held. A relaxation stops, often at its first step in the second functional, once it is predicted to gain under 4 meV more in the first or 8 meV in the second, and that gain is counted. One that runs out of steps may have up to 50 meV left. The size correction (after Kumagai and Oba) uses a static permittivity of 9.9 to 11.0 by axis.", "Aligned by the mean electrostatic potential, HSE06's valence-band top lies 0.64 eV below r²SCAN's, and its conduction-band bottom 0.28 eV above r²SCAN's, whose gap is 5.11 eV with the supercell's settings. The chemical potentials are bounded by the crystal's competing phases, calculated in our DFT code with r²SCAN at 0 K, and by N₂ and O₂ at 1000 K and 1 bar, with free energies from CODATA and the NIST-JANAF tables. Any lower form of its own formula is ignored.", "p-type limit: 1.45 eV, counted from the valence-band top into the gap. With the Fermi level there, O on N (+) costs nothing. This is with chemical potentials, counted from the elements at 0 K, of −3.38 eV for Ba, −0.04 eV for P, −3.84 eV for O and −0.99 eV for N, in equilibrium with solid Ba₃P₁₄ from the Materials Project, solid BaP₁₀ from the Materials Project and solid Ba₃(PO₄)₂ from the Materials Project. By these energies the crystal can't form from N₂ and O₂ at 1000 K and 1 bar (−1.03 eV for N and −1.10 eV for O), so the growth that needs the least of those gases is taken, whether or not it is the best. For p-type doping it is usually the worst.", "In that growth, with the Fermi level at the valence-band top, the formation energies, in the order in which the donors would pin it, are −1.45 eV for O on N (+), −0.52 eV for the N vacancy (+), −0.63 eV for the O vacancy (2+), −0.77 eV for Ba on N (5+), −0.09 eV for the O vacancy (+, spin 1/2), −0.07 eV for the N vacancy (3+), 0.46 eV for interstitial P (3+), 0.86 eV for Ba on O (4+), 0.70 eV for P on O (3+), 0.82 eV for the N vacancy (2+, spin 1/2), 1.71 eV for Ba on N (4+, spin 1/2), 0.93 eV for P on O (2+, spin 1/2), 1.11 eV for interstitial P (2+, spin 1/2), 1.85 eV for Ba on N (3+), 2.02 eV for Ba on O (3+, spin 1/2), 2.04 eV for interstitial N (3+), 1.40 eV for interstitial Ba (2+), 2.55 eV for interstitial N (2+, spin 1/2), 2.81 eV for Ba on O (2+), 1.71 eV for P on O (+), 3.47 eV for Ba on N (2+, spin 1/2), 3.69 eV for interstitial N (+), 5.48 eV for Ba on N (+), 5.55 eV for interstitial Ba (+, spin 1/2), 6.39 eV for Ba on O (+, spin 1/2), 13.97 eV for O on P (2+, spin 1/2), 7.59 eV for N on Ba (+), 11.69 eV for O on Ba (+, spin 1/2) and 14.15 eV for O on P (+). Where a defect costs more at a greater charge, by these energies it never takes that charge with the Fermi level in the gap. O on N (+) has 2 P at 1.63 Å, where N had 2 P at 1.60 Å.", "n-type limit: 2.31 eV, counted from the conduction-band bottom into the gap. With the Fermi level there, N on Ba (5−) costs nothing. This is in the same growth.", "In that growth, with the Fermi level at the conduction-band bottom, the formation energies, in the order in which the acceptors would pin it, are −11.54 eV for N on Ba (5−), −4.49 eV for the Ba vacancy (2−), −6.56 eV for interstitial N (3−), −4.05 eV for interstitial O (2−), −2.00 eV for N on O (−), −7.49 eV for O on Ba (4−), −6.81 eV for N on Ba (4−, spin 1/2), −2.49 eV for interstitial N (2−, spin 1/2), −3.58 eV for O on Ba (3−, spin 1/2), −2.19 eV for the N vacancy (2−, spin 1/2), −5.45 eV for the P vacancy (5−), −3.13 eV for the N vacancy (3−), −4.08 eV for the N vacancy (4−, spin 1/2), −2.77 eV for P on O (3−), −3.02 eV for the P vacancy (4−, spin 1/2), −1.98 eV for N on Ba (3−), −0.58 eV for the N vacancy (−), −1.14 eV for P on O (2−, spin 1/2), −3.67 eV for O on P (7−), −1.17 eV for O on P (5−), −0.99 eV for O on P (6−, spin 1/2), −0.01 eV for P on O (−), −0.04 eV for O on P (4−, spin 1/2), 0.62 eV for N on Ba (2−, spin 1/2), 0.55 eV for interstitial O (−, spin 1/2), 2.28 eV for O on P (3−), 1.55 eV for O on Ba (2−), 3.24 eV for Ba on O (4−, spin 1), 3.17 eV for Ba on O (3−, spin 1/2), 1.31 eV for interstitial N (−), 5.41 eV for Ba on N (4−, spin 1/2), 5.30 eV for Ba on N (3−), 5.40 eV for O on P (2−, spin 1/2), 6.10 eV for Ba on N (2−, spin 1/2), 6.31 eV for Ba on O (2−), 4.99 eV for N on Ba (−), 5.54 eV for O on Ba (−, spin 1/2), 6.72 eV for Ba on O (−, spin 1/2), 7.14 eV for Ba on N (−) and 9.78 eV for O on P (−). Where a defect costs more at a greater charge, by these energies it never takes that charge with the Fermi level in the gap. For a lower form of Ba on O (4−, spin 1) there is only a rough estimate from PBEsol, by which it would pin the Fermi level later. N on Ba (5−) has 3 P at 1.71 Å and 3 O at 2.60 Å, where Ba had 6 O at 2.74 Å (of which 3 O are now 4.21 Å away), and lies 2.1 Å off the site, and 3 P atoms have moved 0.9 Å towards the defect's site.", "HSE06 often falls short in a gap this wide. DD-RSH-CAM, a hybrid whose exact exchange follows the crystal's screening in r²SCAN, puts the band edges 7.4 eV apart, by our DFT code and without spin–orbit coupling. In oxides that is often 0.5 eV or more too wide. With its edges in place of HSE06's, the same defects would give a p-type limit of 2.29 eV and an n-type limit of 2.88 eV. In our tests on four oxides and nitrides, published n-type limits lay within about 0.2 eV of DD-RSH-CAM's, and three p-type ones between the two hybrids'.", "Interstitial P (5+), interstitial P (4+), O on Ba (2+), O on P (3+), N on Ba (3+), N on Ba (2+), P on O (5+) and P on O (4+) are left out, since each doesn't hold that charge here, and takes electrons from the valence band or from distant atoms. Whether a defect holds a charge was tested only in PBEsol or r²SCAN, so a state that is left out might be held with the Fermi level between r²SCAN's band edge and HSE06's. A hole or an electron in a wide orbital that is made of a band's own states is taken to move with that band's edge from r²SCAN to HSE06. The formation energies above include that change, which is 0.64 eV for O on Ba (+, spin 1/2)."]}, "run_times": {"this_property": ["Our DFT code, r²SCAN single point (23 atoms, 36 k-points): 11 s on 4 vCPUs (AMD EPYC).", "Our DFT code, HSE06 single point with band energies (23 atoms, 18 k-points, bands at 2 k-points): 61 s on 16 vCPUs (AMD EPYC).", "Our DFT code, r²SCAN single point with band energies (23 atoms, 80 k-points, bands at 4 k-points): 15 s on 4 vCPUs (AMD EPYC).", "Our DFT code, r²SCAN DFPT Γ-point phonons, permittivity and Born charges with their ground state (23 atoms, 36 k-points, further k-points of its own for the field's response): 33 s on 16 vCPUs (AMD EPYC).", "pydefect, finite-size charge corrections, 230 runs: 2 to 4 s each on 4 vCPUs (AMD EPYC), summing to 10 min.", "Our DFT code, r²SCAN DFPT permittivity and Born charges with their ground state (23 atoms, 36 k-points, further k-points of its own for the field's response): 14 s on 16 vCPUs (AMD EPYC).", "Our DFT code, RPA@r²SCAN dielectric matrix at one q-point with its ground state (23 atoms, 3 k-points, 1,259 empty bands, 150 eV screening cutoff): 34 s on 16 vCPUs (AMD EPYC).", "Our DFT code, DD-RSH-CAM single point (23 atoms, 18 k-points): 44 s on 16 vCPUs (AMD EPYC).", "Our DFT code, DD-RSH-CAM's screened stand-in single point with band energies (23 atoms, 18 k-points, bands at 2 k-points): 79 s on 16 vCPUs (AMD EPYC).", "Its runs, timed or not, include those on the perfect crystal, and any on an element, but not those behind its hull of competing phases."]}}